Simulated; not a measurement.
{"formula": "Rb2KTlCl6", "space_group": "P2_1/c", "property": "orbital make-up of the electronic states", "method": {"name": "r²SCAN+rVV10, with Löwdin's projections of the states", "program": "our DFT code", "known_error": "In our tests on 61 crystals, our DFT code and VASP agreed within 0.05 eV on a centre and 1 point on a share nine times in ten, but another choice of orbitals often changes a share by 10 to 60% of itself, and typically moves a centre by 0.1 eV, or by 0.3 for an early metal's d and 0.7 for a metal's p."}, "notes": ["Our DFT code projects the states on free atoms' orbitals, made orthogonal by Löwdin's method, and our own script averages over energy, so counts and shares are approximate.", "A shell's centre is the mean energy of the middle 80% of its filled states, over all its element's atoms, and its marks are the means around their 10% and 90% points. Its count includes its share of the bonds, so a formally empty shell has one too.", "Energies are from the valence-band top, and states are counted down to −17 eV. A shell may have gaps between its marks, so its centre is a mean and needn't be a level. Weight in a distant band can pull a mark far out, and the centre too.", "The shares of the highest filled and the lowest empty state are means over any states that are degenerate with them. Those within 0.3 eV can differ, since a flatter band nearby can outweigh that state.", "The rest of the states lies in shells that aren't named, such as most elements' outer s, or in no orbital, as between the atoms. Most metals' empty p shells aren't projected on, so their neighbours' counts and shares take in part of that weight.", "These states are calculated without spin–orbit coupling, which would split Rb 4p and Tl 6p.", "The remaining notes are on the crystal's structure and ground state.", "The gap of a halide in r²SCAN+rVV10 is typically 25 to 35% too narrow, by our tests."], "values": {"filled_shells": {"Rb 4p": {"electrons_per_atom": 6.0, "centre_eV": -8.14, "lower_mark_eV": -8.2, "upper_mark_eV": -8.1}, "K 3p": {"electrons_per_atom": 6.0, "centre_eV": -10.91, "lower_mark_eV": -10.9, "upper_mark_eV": -10.9}, "Tl 6s": {"electrons_per_atom": 1.0, "centre_eV": -5.26, "lower_mark_eV": -12.3, "upper_mark_eV": -4.6}, "Tl 6p": {"electrons_per_atom": 1.3, "centre_eV": null, "lower_mark_eV": null, "upper_mark_eV": -1.9}, "Cl 3p": {"electrons_per_atom": 5.6, "centre_eV": -0.69, "lower_mark_eV": -2.2, "upper_mark_eV": -0.1}}, "shares_within_0.3_eV_of_the_valence_band_top_percent": {"Cl 3p": 98, "the rest": 2}, "shares_within_0.3_eV_of_the_conduction_band_bottom_percent": {"Cl 3p": 47, "Tl 6s": 44, "the rest": 9}, "shares_of_the_highest_filled_state_percent": {"Cl 3p": 98, "the rest": 2}, "shares_of_the_lowest_empty_state_percent": {"Cl 3p": 40, "Tl 6s": 40, "the rest": 20}}, "structure": {"cell": {"a": 7.334, "b": 7.919, "c": 12.982, "beta": 124.19}, "sites": [["Rb", "4e", 0.2235, 0.0797, 0.7525], ["K", "2a", 0, 0, 0], ["Tl", "2d", 0.5, 0, 0.5], ["Cl", "4e", 0.1599, 0.1731, 0.4535], ["Cl", "4e", 0.2809, 0.717, 0.449], ["Cl", "4e", 0.3676, 0.0252, 0.2692]], "relaxed_in": "r²SCAN+rVV10", "starting_structure": "a calculated one from the Alexandria database"}, "ground_state": {"method": "r²SCAN+rVV10", "program": "our DFT code", "energy_above_hull_meV_per_atom": 15, "magnetic_order": "none"}, "notes_on_the_results": {"notes": ["Part of Tl 6p lies far down, among the s bands, which pull its lower mark down to −13.2 eV, and can pull its centre too, which comes out at −6.28 eV, so neither is given as a value.", "The highest energy at which Rb 4p holds most of the states is −8.05 eV, and the next band begins 3.25 eV above that. The highest energy at which K 3p holds most of the states is −10.85 eV, and the next band begins 1.20 eV above that."]}, "run_times": {"this_property": ["Our DFT code, r²SCAN+rVV10 single point with density of states (20 atoms, 48 k-points, 336-point k-mesh for the density of states): 37 s on 16 vCPUs (AMD EPYC)."]}}